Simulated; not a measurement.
{"formula": "AgAlGe2O6", "space_group": "C2/c", "property": "elastic stiffness", "method": {"name": "r²SCAN, from the stresses under strains of about 1% with the atoms relaxed, at 0 K", "program": "dft", "known_error": "In our tests of r²SCAN on semiconductors and insulators without moments, the bulk modulus was typically 6% from the measured one (167 crystals), and the shear modulus 4%, mostly too high (57)."}, "notes": ["The constants are the independent ones, in Voigt's notation, with x along a and y in the plane of a and b.", "The first three moduli are a polycrystal's, as Hill's means of Reuss's and Voigt's bounds, and they give the sound speeds and the Debye temperature. The hydrostatic bulk modulus is a single crystal's, in the limit of zero pressure. The minimum conductivity is Cahill's estimate of what vibrations alone would carry in the same solid fully disordered, at high temperature, and isn't the crystal's.", "An elastically stable crystal can still have unstable vibrations.", "The remaining notes are on the crystal's structure and ground state.", "r²SCAN puts Cu's and Ag's filled d levels too high, so such a compound's gap is typically 0.8 to 1.5 eV too narrow, and can close."], "caution": "Some of these results are doubtful; see the notes after them.", "values": {"bulk_modulus_GPa": 56.6, "shear_modulus_GPa": 23.8, "young_modulus_GPa": 62.6, "poisson_ratio": 0.32, "elastically_stable": true, "elastic_constants_GPa": {"C11": 65.3, "C12": 29.2, "C13": 38.8, "C22": 81.9, "C23": 80.0, "C33": 155, "C44": 14.3, "C55": 32.5, "C66": 37.2, "C15": 12.1, "C25": 9.9, "C35": 20.9, "C46": 6.5}, "density_g_per_cm3": 4.54, "hydrostatic_bulk_modulus_GPa": 46.7, "bulk_modulus_bounds_GPa": [46.7, 66.5], "shear_modulus_bounds_GPa": [20.5, 27.1], "universal_anisotropy_index": 2.0, "bulk_over_shear_modulus": 2.38, "young_moduli_along_x_y_z_GPa": [51.8, 38.9, 71.7], "linear_compressibilities_along_x_y_z_per_TPa": [12.9, 8.84, -0.36], "longitudinal_sound_speed_km_per_s": 4.41, "transverse_sound_speed_km_per_s": 2.29, "mean_sound_speed_km_per_s": 2.56, "debye_temperature_K": 318, "minimum_lattice_thermal_conductivity_W_per_m_K": 0.87}, "structure": {"cell": {"a": 9.997, "b": 10.932, "c": 5.432, "beta": 112.04}, "sites": [["Ag", "4e", 0, 0.0978, 0.25], ["Al", "4e", 0, 0.7855, 0.25], ["Ge", "8f", 0.1907, 0.417, 0.1875], ["O", "8f", 0.0928, 0.2894, 0.045], ["O", "8f", 0.1233, 0.1125, 0.6932], ["O", "8f", 0.1537, 0.4577, 0.4688]], "relaxed_in": "r²SCAN", "starting_structure": "a calculated one from the Alexandria database"}, "ground_state": {"method": "r²SCAN", "program": "dft", "energy_above_hull_meV_per_atom": 75, "magnetic_order": "none"}, "notes_on_the_results": {"notes": ["The crystal is so anisotropic that its polycrystal's bulk modulus, and what follows from that, is only a rough guide."]}, "run_times": {"this_property": ["r²SCAN relaxation in a fixed cell for the elastic constants, 9 runs (20 atoms, 75 k-points): from 12 s (3 steps) to 32 s (6 steps) on 16 vCPUs (AMD EPYC), summing to 2.9 min."]}}